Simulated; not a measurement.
{"formula": "TiCrCo", "space_group": "Imma", "property": "Bader charges", "method": {"name": "r²SCAN, with Bader's analysis of the density", "program": "our DFT code", "known_error": "In our tests on over 100 crystals, our DFT code's and VASP's mean charges of an element differed by 0.01 e in the median, and by about 0.3 e at most, in perchlorates, where our DFT code's match a calculation with all the electrons."}, "notes": ["A Bader charge is not an oxidation state: in a salt it's usually smaller, and in an alloy it also counts how the atoms share the space.", "Our own script averages the atoms' charges, and gives any maximum of the density on a bond between two like atoms of a non-metal or metalloid to those atoms.", "Electrons between the atoms, as in an electride, count as an atom's unless the density has a maximum there.", "The remaining notes are on the crystal's structure and ground state.", "r²SCAN puts the magnetic metals Cr, Fe and Co too low in energy beside many of their compounds, so one that has been made can seem unstable, most of all where that element is among its competing phases.", "r²SCAN can give a metal moments that are too large, or that the real one lacks, and can choose the wrong order."], "caution": "The crystal's structure or ground state is in some doubt; see the notes after the results.", "structure": {"cell": {"a": 4.609, "b": 4.902, "c": 6.866}, "sites": [["Ti", "4e", 0, 0.25, 0.6229], ["Cr", "4c", 0.25, 0.25, 0.25], ["Co", "4a", 0, 0, 0]], "relaxed_in": "r²SCAN", "starting_structure": "a calculated one from the Alexandria database"}, "values": {"mean_charges_e": {"Ti": 1.31, "Cr": -0.17, "Co": -1.13}, "mean_basin_volumes_Å3": {"Ti": 10.5, "Cr": 13.2, "Co": 15.2}}, "ground_state": {"method": "r²SCAN", "program": "our DFT code", "energy_above_hull_meV_per_atom": 214, "magnetic_order": "antiferromagnetic"}, "notes_on_the_results": {"notes": ["The remaining notes are on the crystal's structure and ground state.", "In its magnetic order, a distortion strains the crystal by up to 0.9%, which is averaged out in the structure that is given."]}, "run_times": {"this_property": ["Our DFT code, r²SCAN single point with Bader charges (6 atoms, 1,100 k-points, spin-polarised): 1.8 min on 16 vCPUs (Intel Xeon)."]}}